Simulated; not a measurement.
{"formula": "Ba3V2O8", "space_group": "R-3m", "property": "a calculation that gave no result", "of": {"calculation": "a search for hops corrected by DFT", "settings": {"ion": "O", "by": "vacancy", "directions": 1}}, "method": {"name": "a search for hops corrected by DFT, for the crystal as relaxed in r²SCAN", "program": "UPET 0.3.1, and the DFT code"}, "notes": ["The remaining notes are on the crystal's structure and ground state.", "In our tests on thirteen oxides of pentavalent V, the gap in r²SCAN was from 13% narrower than the measured one to 30% wider, and more often wider."], "structure": {"cell": {"a": 5.79, "c": 21.345}, "sites": [["Ba", "3a", 0, 0, 0], ["Ba", "6c", 0, 0, 0.2051], ["V", "6c", 0, 0, 0.4072], ["O", "6c", 0, 0, 0.3277], ["O", "18h", 0.161, 0.839, 0.5657]], "relaxed_in": "r²SCAN", "starting_structure": "a measured one from the Crystallography Open Database"}, "ground_state": {"method": "r²SCAN", "program": "dft", "energy_above_hull_meV_per_atom": 0, "magnetic_order": "none"}, "notes_on_the_results": {"notes": ["No barrier is given for O by vacancies, since DFT didn't settle the vacancy in 10 steps from the learned potential's structure. The search ran in the learned potential PET-MAD, in a supercell of 52 atoms that repeats every 9.8 Å, with the crystal's lattice held. The vacancy is made by removing O²⁻, against a uniform background charge. As the potential relaxes it in this supercell, without DFT, the vacancy is lowest at O1. It is 0.17 eV higher at O2. In r²SCAN, O2 is the lowest, and O1 is 0.04 eV higher. As DFT relaxed O1, an atom moved 1.4 Å, so its energy may be another form's. As DFT relaxed O2, an atom moved 1.7 Å, so its energy may be another form's. Energies are counted from the vacancy's lowest form, and the potential's values, in the same supercell, are in brackets. Those come from structures that the potential relaxed and DFT didn't. The vacancy's hop calculated in r²SCAN is one from O1 to O1, of 3.35 Å, with its saddle at 1.76 eV (0.56). DFT's steps broke off before they had settled the form that is 0.04 eV higher, the lowest vacancy and the saddle at 1.76 eV, so each of those energies is only the last step's, and is no result. The potential's own energies, on structures that it relaxed and DFT didn't, give 0.56 eV in this supercell. Taken as they stand, DFT's give a path in the ab plane at 1.76 eV. That figure comes from a run that broke down, so it is no result. The potential's own figures are also in doubt, since the top of a hop that may decide the barrier changes from 0.56 to 0.00 eV between supercells of 52 and 312 atoms. So large a fall of the potential's barrier probably isn't an effect of the cell's size. In 16 of 18 such falls that we tested, the saddle had slid off as it was relaxed again in the larger cell. Within one search, any second potential only recalculates the energies, with no atom moved, and its figures aren't given here."]}, "run_times": {"this_calculation": ["The learned potential PET-MAD, relaxations and nudged elastic bands for a vacancy's hops (51 atoms, at least 7 paths, minima and saddles relaxed again with 311 atoms): 14 min on 16 vCPUs (AMD EPYC).", "The learned potential PET-MAD, finite-difference Hessian to precondition DFT's steps, 3 runs (51 atoms): 47 to 49 s each on 4 vCPUs (AMD EPYC), summing to 2.4 min.", "r²SCAN single point, 33 runs (51 atoms, 1 k-point, charged cell): 16 to 34 s each on 4 vCPUs (AMD EPYC), summing to 11 min.", "Together these used 4.6 vCPU-hours."]}}